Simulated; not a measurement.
{"formula": "Li2CdGe", "space_group": "Fm-3m", "property": "band gap", "method": {"name": "HSE06, without phonons or spin–orbit coupling", "program": "dft", "known_error": "In our tests HSE06 closed several narrow gaps, of up to 0.3 eV, and an optical one of 0.75 eV. A zero can also be false where the real crystal has a lower symmetry."}, "notes": ["The remaining notes are on the crystal's structure and ground state.", "A real form can lie above another if it is made at high pressure or temperature. DFT can also misrank two forms, as r²SCAN puts rutile above anatase, and hcp Co above bcc."], "structure": {"cell": {"a": 6.382}, "sites": [["Li", "8c", 0.25, 0.25, 0.25], ["Cd", "4a", 0, 0, 0], ["Ge", "4b", 0.5, 0.5, 0.5]], "relaxed_in": "r²SCAN", "starting_structure": "a calculated one from the Materials Project"}, "values": {"band_gap_eV": 0.0}, "ground_state": {"method": "r²SCAN", "program": "dft", "energy_above_hull_meV_per_atom": 77, "band_gap_eV": 0.0, "magnetic_order": "none"}, "notes_on_the_results": {"notes": ["The remaining notes are on the crystal's structure and ground state.", "The crystal lies 77 meV per atom above another structure of this formula, one built by analogy with a form of Li₂ZnGe, in space group P-3m1."]}, "run_times": {"this_property": ["HSE06 single point with band energies (4 atoms, 6×6×6 k-mesh, bands at 2 k-points): 16 s on 16 vCPUs (AMD EPYC)."]}}